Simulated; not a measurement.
{"formula": "CsLuHgTe3", "space_group": "Cmcm", "property": "orbital make-up of the electronic states", "method": {"name": "r²SCAN+rVV10, with Löwdin's projections of the states", "program": "our DFT code", "known_error": "In our tests on 61 crystals, our DFT code and VASP agreed within 0.05 eV on a centre and 1 point on a share nine times in ten, but another choice of orbitals often changes a share by 10 to 60% of itself, and typically moves a centre by 0.1 eV, or by 0.3 for an early metal's d and 0.7 for a metal's p."}, "notes": ["Our DFT code projects the states on free atoms' orbitals, made orthogonal by Löwdin's method, and our own script averages over energy, so counts and shares are approximate.", "A shell's centre is the mean energy of the middle 80% of its filled states, over all its element's atoms, and its marks are the means around their 10% and 90% points. Its count includes its share of the bonds, so a formally empty shell has one too.", "Energies are from the valence-band top, and states are counted down to −12 eV, or −17 for Cs 5p, Lu 5d, Hg 5d, Te 5s and Te 5p. A shell may have gaps between its marks, so its centre is a mean and needn't be a level. Weight in a distant band can pull a mark far out, and the centre too.", "The shares of the highest filled and the lowest empty state are means over any states that are degenerate with them. Those within 0.3 eV can differ, since a flatter band nearby can outweigh that state.", "The empty d shell of Cs isn't projected on, so the other atoms' shares take in part of that weight.", "The d shell of Lu is wide enough to take in part of the neighbours' states, so its weight in the filled states can be too high.", "r²SCAN puts Lu's filled 4f levels too high, so their centre is too shallow.", "The remaining notes are on the crystal's structure and ground state.", "The gap in r²SCAN+rVV10 is typically 20 to 30% too narrow, by our tests.", "With spin–orbit coupling a gap in r²SCAN+rVV10 is usually too narrow, so it needn't be nearer the real one than the gap without."], "caution": "Some of these results are doubtful; see the notes after them.", "values": {"filled_shells": {"Cs 5p": {"electrons_per_atom": 6.0, "centre_eV": -8.86, "lower_mark_eV": -9.1, "upper_mark_eV": -8.7}, "Lu 5d": {"electrons_per_atom": 1.9, "centre_eV": null, "lower_mark_eV": null, "upper_mark_eV": -1.4}, "Lu 4f": {"electrons_per_atom": 14.0, "centre_eV": -5.36, "lower_mark_eV": -5.4, "upper_mark_eV": -5.3}, "Hg 5d": {"electrons_per_atom": 9.9, "centre_eV": -7.24, "lower_mark_eV": -7.5, "upper_mark_eV": -6.7}, "Te 5s": {"electrons_per_atom": 1.8, "centre_eV": -10.88, "lower_mark_eV": -11.5, "upper_mark_eV": -7.7}, "Te 5p": {"electrons_per_atom": 4.8, "centre_eV": -2.1, "lower_mark_eV": -4.5, "upper_mark_eV": -0.9}}, "shares_within_0.3_eV_of_the_valence_band_top_percent": {"Te 5p": 93, "Hg 5d": 3, "Lu 5d": 2, "the rest": 2}, "shares_within_0.3_eV_of_the_conduction_band_bottom_percent": {"Te 5p": 29, "Lu 5d": 11, "Te 5s": 3, "the rest": 57}, "shares_of_the_highest_filled_state_percent": {"Te 5p": 95, "Hg 5d": 3, "the rest": 1}, "shares_of_the_lowest_empty_state_percent": {"Te 5p": 26, "Lu 5d": 14, "Te 5s": 6, "the rest": 53}}, "structure": {"cell": {"a": 4.421, "b": 16.711, "c": 11.642}, "sites": [["Cs", "4c", 0, 0.249, 0.25], ["Lu", "4a", 0, 0, 0], ["Hg", "4c", 0, 0.5473, 0.25], ["Te", "4c", 0, 0.9369, 0.25], ["Te", "8f", 0, 0.376, 0.5387]], "relaxed_in": "r²SCAN+rVV10", "starting_structure": "a calculated one, made by putting other elements into a structure from the Materials Project or the Crystallography Open Database and relaxing it with the learned potential PET-OMat"}, "ground_state": {"method": "r²SCAN+rVV10", "program": "our DFT code", "energy_above_hull_meV_per_atom": 0, "magnetic_order": "none"}, "notes_on_the_results": {"notes": ["Part of Lu 5d lies far down, among the s bands, which pull its lower mark down to −10.5 eV, and can pull its centre too, which comes out at −3.27 eV, so neither is given as a value.", "The highest energy at which Cs 5p holds most of the states is −8.65 eV, and the next band begins 1.20 eV above that.", "The rest of the states lies in shells that aren't named, such as most elements' outer s, or in no orbital, as between the atoms. At the conduction-band bottom it is so large that the named shells are a poor description. Most metals' empty p shells aren't projected on, so their neighbours' counts and shares take in part of that weight.", "These states are calculated without spin–orbit coupling, which would split Cs 5p, Hg 5d, Lu 4f and Te 5p."]}, "run_times": {"this_property": ["Our DFT code, r²SCAN+rVV10 single point with density of states (12 atoms, 108 k-points, 845-point k-mesh for the density of states): 2.1 min on 16 vCPUs (Intel Xeon)."]}}